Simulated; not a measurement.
{"formula": "GaAlP2", "space_group": "R3m", "property": "shifts of the vibrations at Γ with pressure", "method": {"name": "harmonic modes at Γ, from force constants by perturbation theory in r²SCAN, in cells with 2% less and more volume, with the shape and atoms relaxed", "program": "The DFT code, with our own scripts for the modes and their slopes", "known_error": "In our tests on 14 insulators without moments, half of 62 measured slopes, all under 10 cm⁻¹ per GPa, were met within 0.4, and nine in ten within 1.1."}, "notes": ["A Grüneisen parameter is −d ln ν/d ln V, and a slope is that times the frequency over the bulk modulus, both at zero pressure and 0 K.", "In our tests, two codes' Grüneisen parameters differed by up to 0.15 for lines above 170 cm⁻¹, and mostly by up to 0.4 for those from 90 to 150, and none under 90 was compared. For a line near 90 cm⁻¹ that pressure softens fast, they were −5.9 and −4.4.", "Polar modes are taken at their transverse frequencies.", "The remaining notes are on the crystal's structure and ground state.", "The gap in r²SCAN is typically 20 to 30% too narrow, by our tests."], "values": {"highest_mode_slope_cm-1_per_GPa": 6.3, "highest_mode_gruneisen_parameter": 1.27, "least_gruneisen_parameter_of_modes_from_50_cm-1": -1.1, "modes": [{"frequency_cm-1": 99, "symmetry": "E", "allowed_in": "Raman and infrared", "gruneisen_parameter": -1.1, "slope_cm-1_per_GPa": -1.2, "kinetic_energy_and_motion": "P 42%, Al 30%, Ga 28%"}, {"frequency_cm-1": 283, "symmetry": "A1", "allowed_in": "Raman and infrared", "gruneisen_parameter": 0.84, "slope_cm-1_per_GPa": 2.7, "kinetic_energy_and_motion": "Ga 53%, Al 24%, P 23%"}, {"frequency_cm-1": 351, "symmetry": "E", "allowed_in": "Raman and infrared", "gruneisen_parameter": 1.36, "slope_cm-1_per_GPa": 5.3, "kinetic_energy_and_motion": "P 72%, Ga 28%; stretches Ga–P"}, {"frequency_cm-1": 363, "symmetry": "A1", "allowed_in": "Raman and infrared", "gruneisen_parameter": 1.14, "slope_cm-1_per_GPa": 4.7, "kinetic_energy_and_motion": "P 96%; stretches Ga–P"}, {"frequency_cm-1": 432, "symmetry": "A1", "allowed_in": "Raman and infrared", "gruneisen_parameter": 1.28, "slope_cm-1_per_GPa": 6.2, "kinetic_energy_and_motion": "Al 58%, P 41%; stretches Al–P"}, {"frequency_cm-1": 442, "symmetry": "E", "allowed_in": "Raman and infrared", "gruneisen_parameter": 1.27, "slope_cm-1_per_GPa": 6.3, "kinetic_energy_and_motion": "Al 53%, P 47%; stretches Al–P"}], "bulk_modulus_GPa": 89, "percent_change_of_axes_for_1_percent_of_volume": {"a": 0.34, "c": 0.33}}, "structure": {"cell": {"a": 3.866, "c": 18.936}, "sites": [["Ga", "3a", 0, 0, 0], ["Al", "3a", 0, 0, 0.4997], ["P", "3a", 0, 0, 0.125], ["P", "3a", 0, 0, 0.6249]], "relaxed_in": "r²SCAN", "starting_structure": "a guess, made by putting other elements into another crystal's structure, and relaxing or resizing it with learned potentials"}, "ground_state": {"method": "r²SCAN", "program": "dft", "energy_above_hull_meV_per_atom": 3, "magnetic_order": "none"}, "notes_on_the_results": {"notes": ["A separate calculation of its harmonic spectrum, by frozen waves, found no imaginary mode at its own wavevectors."]}, "run_times": {"this_property": ["r²SCAN relaxation in a fixed cell, 5 runs (4 atoms, 500 k-points): from 7 s (1 step) to 17 s (4 steps) on 4 vCPUs (AMD EPYC), summing to 54 s.", "r²SCAN DFPT Γ-point phonons with their ground state, 3 runs (4 atoms, 196 k-points): 8 to 10 s each on 4 vCPUs (AMD EPYC), summing to 28 s.", "Together these used 5.5 vCPU-minutes."]}}